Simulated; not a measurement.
{"formula": "Mn3Pd5", "space_group": "Cmmm", "property": "relaxed structure and formation energy", "method": {"name": "r²SCAN", "program": "dft", "known_error": "On magnetic metals in our tests, it missed measured formation enthalpies by 0.08 eV per atom and volumes by 2% on average."}, "notes": ["A learned potential took the relaxation's first steps, and DFT finished it. No distortion of lower symmetry was looked for, except any that an order of spins or orbitals brings, so the crystal may be unstable against one.", "The hull is built from a list of measured and predicted phases of these elements, in the same method. Most of those were relaxed by a learned potential and then loosely by DFT, which in a few left the potential's cell as it was.", "In our tests the cohesive energies of 22 transition metals missed by 0.4 eV per atom on average, and a compound carries its elements' errors in proportion.", "The states at the Fermi level are averaged over about 0.1 eV.", "A label such as Mn1 counts that element's sites, in the structure's order.", "Our list of phases has no other structure of this formula, so none was compared.", "r²SCAN can give a metal moments that are too large, or that the real one lacks, and can choose the wrong order.", "r²SCAN's large moments on Mn made several metals' volumes over 5% too large in our tests."], "values": {"formation_energy_eV_per_atom": -0.479, "energy_above_hull_meV_per_atom": 2, "cohesive_energy_eV_per_atom": 4.25, "band_gap_eV": 0.0, "states_at_fermi_level_per_eV_per_atom": 0.29, "unenhanced_sommerfeld_coefficient_mJ_per_K2_per_mol_of_atoms": 0.69, "density_g_per_cm3": 9.75, "volume_Å3_per_atom": 14.83, "magnetic_order": "ferrimagnetic", "kind_of_order_is_decided_in_this_method": true, "net_moment_μB_per_formula_unit": 4.26, "dimensions_of_bonding": 3, "is_polar": false, "nearest_neighbours_Å": {"Mn–Pd": 2.64, "Pd–Pd": 2.72}, "neighbours": {"Mn1": "8 Pd (4 at 2.64 and 4 at 2.72 Å) and 4 Mn at 2.92 Å [cuboctahedron]", "Mn2": "10 Pd (2 at 2.72, 2 at 2.73 and 6 at 2.74 Å) and 2 Mn at 2.92 Å [cuboctahedron]", "Pd1": "8 Pd (4 at 2.72 and 4 at 2.82 Å) and 4 Mn at 2.73 Å [cuboctahedron]", "Pd2": "6 Mn (2 at 2.72 and 4 at 2.74 Å) and 6 Pd (2 at 2.72 and 4 at 2.83 Å) [cuboctahedron]", "Pd3": "6 Mn (2 at 2.64, 2 at 2.72 and 2 at 2.74 Å) and 6 Pd (2 at 2.82 and 4 at 2.83 Å) [cuboctahedron]"}, "lowest_mixture_of_other_formulas": [{"formula": "MnPd2", "space_group": "Pnma", "share_of_atoms": 0.6, "formation_energy_eV_per_atom": -0.454, "structure_is_from": "the Materials Project"}, {"formula": "Mn7Pd9", "space_group": "I4/mmm", "share_of_atoms": 0.4, "formation_energy_eV_per_atom": -0.521, "structure_is_from": "the Materials Project"}], "energy_above_that_mixture_meV_per_atom": 2}, "structure": {"cell": {"a": 7.435, "b": 7.968, "c": 4.006}, "sites": [["Mn", "2a", 0, 0, 0], ["Mn", "4j", 0, 0.2668, 0.5], ["Pd", "2b", 0.5, 0, 0], ["Pd", "4e", 0.25, 0.25, 0], ["Pd", "4h", 0.2322, 0, 0.5]], "relaxed_in": "r²SCAN", "before_relaxation": {"source": "a calculated one from the Materials Project", "space_group": "Cmmm", "cell": {"a": 7.169, "b": 8.168, "c": 4.099}, "sites": [["Mn", "2a", 0, 0, 0], ["Mn", "4j", 0, 0.2757, 0.5], ["Pd", "2b", 0.5, 0, 0], ["Pd", "4e", 0.25, 0.25, 0], ["Pd", "4h", 0.2235, 0, 0.5]]}}, "notes_on_the_results": {"notes": ["The formation energy is relative to antiferromagnetic δ-Mn (lower in r²SCAN than its usual form) and fcc Pd (ferromagnetic in r²SCAN, unlike the real metal; the moments lower it by about 10 meV per atom)."]}, "run_times": {"relaxation_and_ground_state": ["r²SCAN single point, 6 runs (8 atoms, spin-polarised): from 16 s (90 k-points) to 49 s (432 k-points, light settings) on 4 vCPUs (AMD EPYC), summing to 3.0 min.", "r²SCAN single point, 12 runs (spin-polarised): from 11 s (16 atoms, 180 k-points, light settings) to 48 s (16 atoms, 216 k-points, light settings) on 16 vCPUs, summing to 4.7 min.", "r²SCAN relaxation, 2 runs (8 atoms, 336 k-points, spin-polarised): 49 s (8 steps) and 73 s (4 steps) on 16 vCPUs.", "r²SCAN single point with band energies (8 atoms, 800 k-points, bands at 283 k-points, spin-polarised): 39 s on 16 vCPUs (AMD EPYC).", "Together these used 2.2 vCPU-hours."]}}